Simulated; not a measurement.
{"formula": "Co5Ni2Rh", "space_group": "Pmmn", "property": "plasma frequency and Fermi velocity", "method": {"name": "r²SCAN", "program": "The DFT code and BoltzTraP2 26.3.1", "known_error": "In our tests on 28 metals, its plasma frequencies missed the measured ones by 13% in the median and were mostly too high, most of all in the magnets Fe and FeSn, at 1.7 and 2.6 times the measured."}, "notes": ["BoltzTraP2 interpolated the bands from 9834 irreducible k-points. The sums over the Fermi surface are at 300 K, without spin–orbit coupling. The plasma frequency is Drude's, unscreened. All electrons are taken to have one mean free path λ, which isn't calculated. Correlations that make electrons heavier are left out.", "These are the figures of the magnetic order that is given, and can change much with that order.", "The remaining notes are on the crystal's structure and ground state.", "r²SCAN puts the magnetic metals Cr, Fe and Co too low in energy beside many of their compounds, so one that has been made can seem unstable, most of all where that element is among its competing phases.", "r²SCAN can give a metal moments that are too large, or that the real one lacks, and can choose the wrong order."], "caution": "The crystal's structure or ground state is in some doubt; see the notes after the results.", "structure": {"origin_choice": 2, "cell": {"a": 4.061, "b": 10.089, "c": 4.337}, "sites": [["Co", "2a", 0.25, 0.25, 0.1831], ["Co", "4e", 0.25, 0.0037, 0.1652], ["Co", "4e", 0.25, 0.1192, 0.6665], ["Ni", "4e", 0.25, 0.6234, 0.6664], ["Rh", "2b", 0.25, 0.75, 0.1654]], "relaxed_in": "r²SCAN", "starting_structure": "a calculated one from the Alexandria database"}, "values": {"plasma_frequency_eV": 4.81, "rms_fermi_velocity_1e5_m_per_s": 4.27, "resistivity_times_mean_free_path_1e-16_ohm_m2": 11.7, "lowest_plasma_frequency_eV": 4.67, "highest_plasma_frequency_eV": 4.89, "resistivity_times_mean_free_path_along_best_axis_1e-16_ohm_m2": 10.2, "resistivity_times_mean_free_path_along_worst_axis_1e-16_ohm_m2": 13.2, "spin_polarisation_of_current_percent": 59}, "ground_state": {"method": "r²SCAN", "program": "dft", "energy_above_hull_meV_per_atom": 11, "magnetic_order": "ferromagnetic"}, "notes_on_the_results": {"notes": ["The plasma frequency is 4.89 eV along b, 4.86 along a and 4.67 along c, with a root mean square of 4.81.", "The resistivity times λ is 10.2 × 10⁻¹⁶ Ω m² along a, 12.3 along b and 13.2 along c, with a harmonic mean of 11.7.", "The mean plasma frequency is 4.28 eV for the majority spin and 2.19 eV for the minority spin, which add in squares. In these sums the two spins have 0.12 and 0.42 states per eV and atom, with root-mean-square velocities of 8.11 and 2.20 × 10⁵ m/s. With one relaxation time, the current's spin polarisation is 59%, in favour of the majority spin.", "The remaining notes are on the crystal's structure and ground state.", "The ground state leaves out spin–orbit coupling, which is strong on Rh, and can change or remove the moments, and with them the order and any gap."]}, "run_times": {"this_property": ["r²SCAN single point with band energies, 79 runs (16 atoms, 504 k-points, spin-polarised): from 34 s (bands at 177 k-points) to 2.9 min (bands at 234 k-points) on 16 vCPUs, summing to 80 min.", "BoltzTraP2, band interpolation and Boltzmann transport, 4 runs (16 atoms): from 22 s (24 bands, 90 irreducible k-points) to 39 s (26 bands, 1,320 irreducible k-points) on 4 vCPUs (AMD EPYC), summing to 1.9 min.", "BoltzTraP2, band interpolation and Boltzmann transport, 2 runs (16 atoms, 26 bands): 1.7 min (3,584 irreducible k-points) and 6.5 min (9,834 irreducible k-points) on 32 vCPUs.", "Together these used 26 vCPU-hours."]}}